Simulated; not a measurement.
{"formula": "Lu2TiO5", "space_group": "Pnma", "property": "relaxed structure and formation energy", "method": {"name": "r²SCAN", "program": "dft", "known_error": "On oxides and halides in our tests, it missed measured formation enthalpies by 0.07 eV per atom and volumes by 1% on average. Its competing phases and elements may have used any of our builds. Put on one zero, their energies agreed within 0.13 meV per atom in nine of ten, but about one magnetic run in fifty ended in another state."}, "notes": ["A learned potential took the relaxation's first steps, and DFT finished it. No distortion of lower symmetry was looked for, except any that an order of spins or orbitals brings, so the crystal may be unstable against one.", "The hull is built from a list of measured and predicted phases of these elements, in the same method. Most of those were relaxed by a learned potential and then loosely by DFT, which in a few left the potential's cell as it was.", "In our tests the cohesive energies of 22 transition metals missed by 0.4 eV per atom on average, and a compound carries its elements' errors in proportion.", "A label such as Lu1 counts that element's sites, in the structure's order.", "The formation energy is relative to hcp Lu (ferromagnetic in r²SCAN, unlike the real metal; the moments lower that metal by about 25 meV per Lu atom), ω-Ti (lower in r²SCAN than its usual form) and O₂ molecules.", "The relaxed crystal is itself among the listed phases, one from the Materials Project.", "In a wide-gap oxide of Ti, V, Nb, Ta, Mo or W, the gap in r²SCAN is typically 0 to 15% below the measured edge of absorption, by our tests."], "values": {"formation_energy_eV_per_atom": -3.697, "energy_above_hull_meV_per_atom": 0, "cohesive_energy_eV_per_atom": 7.14, "band_gap_eV": 3.66, "gap_is_direct": false, "least_direct_gap_eV": 3.77, "density_g_per_cm3": 7.76, "volume_Å3_per_atom": 12.78, "magnetic_order": "none", "dimensions_of_bonding": 3, "is_polar": false, "nearest_neighbours_Å": {"Ti–O": 1.77, "Lu–O": 2.23}, "neighbours": {"Lu1 and Lu2": "7 O at 2.23 to 2.32 Å", "Ti": "5 O (1 at 1.77, 2 at 1.90 and 2 at 1.93 Å) [TiO₅ square pyramid]", "O1 and O2": "1 Ti at 1.90 Å and 3 Lu at 2.23 to 2.30 Å", "O3": "2 Ti at 1.93 Å (138° apart) and 2 Lu at 2.30 and 2.31 Å", "O4": "4 Lu (1 at 2.28, 1 at 2.30 and 2 at 2.31 Å)", "O5": "1 Ti at 1.77 Å and 2 Lu at 2.32 Å"}, "shortest_distances_of_other_pairs_Å": {"Lu–Ti": 3.3, "Lu–Lu": 3.52, "Ti–Ti": 3.61}, "lowest_mixture_of_other_formulas": [{"formula": "Lu2Ti2O7", "space_group": "P2_1", "share_of_atoms": 0.688, "formation_energy_eV_per_atom": -3.617, "structure_is_by_analogy": true}, {"formula": "Lu2O3", "space_group": "Ia-3", "share_of_atoms": 0.312, "formation_energy_eV_per_atom": -3.86, "structure_is_from": "the Materials Project"}], "energy_above_that_mixture_meV_per_atom": -4}, "structure": {"cell": {"a": 10.167, "b": 3.612, "c": 11.136}, "sites": [["Lu", "4c", 0.1203, 0.25, 0.2249], ["Lu", "4c", 0.1354, 0.25, 0.556], ["Ti", "4c", 0.1692, 0.25, 0.883], ["O", "4c", 0.2246, 0.25, 0.0458], ["O", "4c", 0.2504, 0.25, 0.7295], ["O", "4c", 0.2635, 0.25, 0.3856], ["O", "4c", 0.4947, 0.25, 0.106], ["O", "4c", 0.4991, 0.25, 0.6523]], "relaxed_in": "r²SCAN", "before_relaxation": {"source": "a calculated one from the Materials Project", "space_group": "Pnma", "cell": {"a": 10.112, "b": 3.585, "c": 11.064}, "sites": [["Lu", "4c", 0.1219, 0.25, 0.2252], ["Lu", "4c", 0.1346, 0.25, 0.5569], ["Ti", "4c", 0.1685, 0.25, 0.8842], ["O", "4c", 0.2261, 0.25, 0.0477], ["O", "4c", 0.2499, 0.25, 0.7294], ["O", "4c", 0.262, 0.25, 0.3867], ["O", "4c", 0.4954, 0.25, 0.1059], ["O", "4c", 0.4969, 0.25, 0.6525]]}}, "notes_on_the_results": {"notes": ["Through its 7 O, Lu1 shares edges with 5 Lu and 2 Ti, and corners with 2 Lu and 3 Ti. Through its 7 O, Lu2 shares edges with 7 Lu and 2 Ti, and corners with 2 Lu and 1 Ti. Through its 5 O, Ti shares edges with 4 Lu, and corners with 4 Lu and 2 Ti (Ti–O–Ti 138°).", "Only estimates put some other structures of this formula higher, so one may still be lower. They rest partly on a stored DFT result in the DFT code's r²SCAN+rVV10, shifted by a fit to the scale of the DFT code's r²SCAN, and partly on a structure that a learned potential relaxed, and DFT didn't. Of those with another symmetry than this one, the nearest is in space group Cmcm, and is estimated to lie about 50 meV per atom higher.", "No moments survive from a start with parallel spins.", "The band gap is indirect, from a point near k = (0, 0.38, 0) to Γ. The least direct gap lies at Γ. Here k is in the reciprocal axes of the conventional cell."]}, "run_times": {"relaxation_and_ground_state": ["The learned potential PET-MAD, first guess at the structure, which DFT may not use (32 atoms): 15 s on 4 vCPUs (AMD EPYC).", "r²SCAN single point (32 atoms, 24 k-points, spin-polarised): 30 s on 4 vCPUs (AMD EPYC).", "r²SCAN single point (32 atoms, 96 k-points): 15 s on 16 vCPUs (AMD EPYC).", "r²SCAN relaxation (32 atoms, 24 k-points, 7 steps): 13 s on 16 vCPUs (AMD EPYC).", "r²SCAN single point with band energies (32 atoms, 24 k-points, bands at 66 k-points): 19 s on 16 vCPUs (AMD EPYC).", "r²SCAN single point with band energies (32 atoms, 24 k-points, bands at 11 k-points): 20 s on 4 vCPUs (AMD EPYC).", "Together these used 17 vCPU-minutes."]}}